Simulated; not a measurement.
{"formula": "Ba4CuSb3O12", "space_group": "Im-3m", "property": "relaxed structure and formation energy", "method": {"name": "r²SCAN", "program": "dft", "known_error": "On oxides and halides in our tests, it missed measured formation enthalpies by 0.07 eV per atom and volumes by 1% on average. Its competing phases and elements may have used one too. Put on one zero, their energies agreed within 0.13 meV per atom in nine of ten, but about one magnetic run in fifty ended in another state."}, "notes": ["A learned potential took the relaxation's first steps, and DFT finished it. No distortion of lower symmetry was looked for, except any that an order of spins or orbitals brings, so the crystal may be unstable against one.", "The values with spin–orbit coupling rest on a further run, with no atom moved and the spins started along c. All the others leave it out.", "The hull is built from a list of measured and predicted phases of these elements, in the same method. Most of those were relaxed by a learned potential and then loosely by DFT, which in a few left the potential's cell as it was.", "In our tests the cohesive energies of 22 transition metals missed by 0.4 eV per atom on average, and a compound carries its elements' errors in proportion.", "A label such as O1 counts that element's sites, in the structure's order.", "The formation energy is relative to bcc Ba, fcc Cu, rhombohedral Sb and O₂ molecules.", "Our list of phases has no other structure of this formula, so none was compared.", "r²SCAN binds monovalent Cu in oxides too weakly against divalent Cu and the metal, by about 0.1 eV for each Cu atom in our test against measurement. So it makes Cu₂O unstable against CuO and Cu, though the real one is stable.", "Without a U, r²SCAN can turn an insulating oxide or halide with moments into a metal.", "r²SCAN can give a metal moments that are too large, or that the real one lacks, and can choose the wrong order."], "caution": "Some of these results are doubtful; see the notes after them.", "structure": {"cell": {"a": 8.258}, "sites": [["Ba", "8c", 0.25, 0.25, 0.25], ["Cu", "2a", 0, 0, 0], ["Sb", "6b", 0, 0.5, 0.5], ["O", "12d", 0.25, 0, 0.5], ["O", "12e", 0.2659, 0, 0]], "relaxed_in": "r²SCAN", "before_relaxation": {"source": "a calculated one from the Alexandria database", "space_group": "Im-3m", "cell": {"a": 8.358}, "sites": [["Ba", "8c", 0.25, 0.25, 0.25], ["Cu", "2a", 0, 0, 0], ["Sb", "6b", 0, 0.5, 0.5], ["O", "12d", 0.25, 0, 0.5], ["O", "12e", 0.2645, 0, 0]]}}, "values": {"formation_energy_eV_per_atom": -2.213, "energy_above_hull_meV_per_atom": 2, "cohesive_energy_eV_per_atom": 4.9, "band_gap_eV": 0.0, "states_at_fermi_level_per_eV_per_atom": null, "unenhanced_sommerfeld_coefficient_mJ_per_K2_per_mol_of_atoms": null, "density_g_per_cm3": 6.9, "volume_Å3_per_atom": 14.08, "magnetic_order": "ferromagnetic", "kind_of_order_is_decided_in_this_method": false, "net_moment_μB_per_formula_unit": 0.08, "formation_energy_with_spin_orbit_eV_per_atom": -2.207, "band_gap_with_spin_orbit_eV": 0.0, "states_at_fermi_level_with_spin_orbit_per_eV_per_atom": null, "dimensions_of_bonding": 3, "is_polar": false, "nearest_neighbours_Å": {"Sb–O": 1.93, "Cu–O": 2.2, "Ba–O": 2.92}, "neighbours": {"Ba": "12 O at 2.92 Å [BaO₁₂ cuboctahedron]", "Cu": "6 O at 2.20 Å [CuO₆ octahedron]", "Sb": "6 O (2 at 1.93 and 4 at 2.06 Å) [SbO₆ octahedron]", "O1": "2 Sb at 2.06 Å (180° apart) and 4 Ba at 2.92 Å", "O2": "1 Sb at 1.93 Å, 1 Cu at 2.20 Å (Sb–O–Cu 180°) and 4 Ba at 2.92 Å"}, "shortest_distances_of_other_pairs_Å": {"Ba–Cu": 3.58, "Ba–Sb": 3.58}, "lowest_mixture_of_other_formulas": [{"formula": "Ba4Sb2O9", "space_group": "P6_3/m", "share_of_atoms": 0.625, "formation_energy_eV_per_atom": -2.485, "structure_is_by_analogy": true}, {"formula": "BaSb2O6", "space_group": "P-31m", "share_of_atoms": 0.3, "formation_energy_eV_per_atom": -2.075, "structure_is_from": "the Materials Project"}, {"formula": "CuO", "space_group": "C2/c", "share_of_atoms": 0.05, "formation_energy_eV_per_atom": -0.771, "structure_is_from": "the Materials Project"}, {"formula": "Cu", "share_of_atoms": 0.025}], "energy_above_that_mixture_meV_per_atom": 2}, "notes_on_the_results": {"notes": ["Through its 12 O, Ba shares faces with 6 Ba, 2 Cu and 6 Sb, and corners with 12 Ba. Through its 6 O, Cu shares faces with 8 Ba, and corners with 6 Sb. Through its 6 O, Sb shares faces with 8 Ba, and corners with 2 Cu and 4 Sb (Sb–O–Sb 180°).", "The relaxed crystal is itself among the listed phases, one from Alexandria.", "The magnetic order is undecided, since no order with opposed spins was tried.", "It has no gap, as the valence and conduction bands overlap, by at least 0.23 eV.", "With spin–orbit coupling it has no gap, as the valence and conduction bands, of both spins together, touch. Without it there is none, as they overlap by at least 0.02 eV.", "No value is given for the states at the Fermi level or the Sommerfeld coefficient, since the states vary too steeply with energy there for an average to describe them."]}, "run_times": {"relaxation_and_ground_state": ["The learned potential PET-MAD, first guess at the structure, which DFT may not use (20 atoms): 9 s on 4 vCPUs (Intel Xeon).", "r²SCAN single point, 5 runs (20 atoms): from 8 s (4×4×4 k-mesh, light settings) to 19 s (4×4×4 k-mesh, spin-polarised, light settings) on 4 vCPUs (AMD EPYC), summing to 66 s.", "r²SCAN single point (20 atoms, 7×7×7 k-mesh, spin-polarised): 12 s on 16 vCPUs (AMD EPYC).", "r²SCAN relaxation (20 atoms, 6×6×6 k-mesh, spin-polarised, 4 steps): 23 s on 16 vCPUs (AMD EPYC).", "r²SCAN single point with band energies, 3 runs (20 atoms, 7×7×7 k-mesh, spin-polarised): from 17 s (bands at 11 k-points) to 29 s (bands at 108 k-points) on 16 vCPUs (AMD EPYC), summing to 64 s.", "r²SCAN single point with density of states, 2 runs (20 atoms, 4×4×4 k-mesh, 8×8×8 k-mesh for the density of states, spin-polarised): 14 to 15 s each on 16 vCPUs (AMD EPYC).", "r²SCAN+SOC single point with density of states (20 atoms, 4×4×4 k-mesh, 8×8×8 k-mesh for the density of states): 3.0 min on 16 vCPUs (AMD EPYC).", "r²SCAN+SOC single point with band energies (20 atoms, 4×4×4 k-mesh, bands at 12 k-points): 1.7 min on 16 vCPUs (AMD EPYC).", "Together these used 1.9 vCPU-hours."]}}